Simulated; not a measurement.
{"formula": "CaSn7", "space_group": "Fm-3m", "property": "electric field gradients and quadrupole couplings", "method": {"name": "r²SCAN", "program": "dft", "known_error": "In our tests on 74 crystals, 83 quadrupole couplings of various elements lay typically 10% from the measured ones, and within 25% four times in five, though small ones can be far off."}, "notes": ["The gradients are for atoms at rest. Vzz is the tensor's principal value of largest size. A site's number counts its element's sites in the structure's order.", "Spin–orbit coupling is left out, which can move the gradients at and beside Sn. In our tests it moved some heavy elements' by next to nothing, and Bi's in Bi₂Se₃ by over half.", "The remaining notes are on the crystal's structure and ground state.", "r²SCAN puts grey tin, the reference for Sn, about 0.1 eV per atom too far below white tin, the metal (against the real difference in Mehl et al., arXiv:2010.07168). So a metal's formation energy can be about 0.1 eV too high for each Sn atom, as our fit to measured intermetallics also finds, with a wide scatter. That changes its energy above the hull only where elemental Sn is a competing phase."], "structure": {"cell": {"a": 9.528}, "sites": [["Ca", "4a", 0, 0, 0], ["Sn", "4b", 0.5, 0.5, 0.5], ["Sn", "24d", 0, 0.25, 0.25]], "relaxed_in": "r²SCAN", "starting_structure": "a calculated one from the Alexandria database"}, "values": {"sites": {"Ca": {"Vzz_1e21_V_per_m2": 0.0}, "Sn1": {"Vzz_1e21_V_per_m2": 0.0}, "Sn2": {"Vzz_1e21_V_per_m2": -11.5, "asymmetry": 0.33, "Vzz_axis": "along ⟨110⟩ (towards a neighbouring Ca)"}}}, "ground_state": {"method": "r²SCAN", "program": "dft", "energy_above_hull_meV_per_atom": 175, "magnetic_order": "none"}, "notes_on_the_results": {"notes": ["By Löwdin's projections, Sn2's p orbital along the axis of Vzz holds 0.93 electrons, and the two across it 0.75 each on average. These counts move charge from anions to cations, so they compare only between sites with like neighbours, and to about 0.03 electron. In our tests an imbalance of under 0.2 electron followed the gradient poorly."]}, "run_times": {"this_property": ["r²SCAN single point with electric field gradients, 2 runs (8 atoms): 10 s (1,024 k-points) and 17 s (12×12×12 k-mesh) on 4 vCPUs (AMD EPYC).", "r²SCAN single point (8 atoms, 432 k-points): 9 s on 4 vCPUs (AMD EPYC).", "Together these used 2.4 vCPU-minutes."]}}